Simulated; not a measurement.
{"formula": "NaNpGeO5", "space_group": "C2/c", "property": "Bader charges", "method": {"name": "r²SCAN+U (U = 1 eV on Np), with Bader's analysis of the density", "program": "our DFT code", "known_error": "In our tests on over 100 crystals, our DFT code's and VASP's mean charges of an element differed by 0.01 e in the median, and by about 0.3 e at most, in perchlorates, where our DFT code's match a calculation with all the electrons."}, "notes": ["Sites are numbered by element in the order of the structure's list, and are given only where an element's atoms differ by 0.05 e or more.", "A Bader charge is not an oxidation state: in a salt it's usually smaller, and in an alloy it also counts how the atoms share the space.", "Our own script averages the atoms' charges, and gives any maximum of the density on a bond between two like atoms of a non-metal or metalloid to those atoms.", "The values leave out spin–orbit coupling.", "The remaining notes are on the crystal's structure and ground state.", "The ground state's moments on neptunium are the spins alone, without the orbital moments that spin–orbit coupling brings. The real moments on neptunium, and their order, may be quite different, or they may vanish.", "With spin–orbit coupling a gap in r²SCAN+U is usually too narrow, so it needn't be nearer the real one than the gap without.", "r²SCAN+U can choose the wrong magnetic order, or give one to a crystal that really has none."], "caution": "The crystal's structure or ground state is in some doubt; see the notes after the results.", "values": {"mean_charges_e": {"Na": 0.91, "Np": 2.79, "Ge": 2.46, "O": -1.23}, "charges_of_unlike_sites_e": {"O1": -1.11, "O2": -1.28, "O3": -1.25}, "mean_basin_volumes_Å3": {"Na": 9.5, "Np": 15.1, "Ge": 8.1, "O": 16.8}}, "structure": {"cell": {"a": 6.991, "b": 9.326, "c": 7.803, "beta": 113.63}, "sites": [["Na", "4e", 0, 0.3327, 0.25], ["Np", "4a", 0, 0, 0], ["Ge", "4e", 0, 0.6816, 0.25], ["O", "4e", 0, 0.0782, 0.25], ["O", "8f", 0.1109, 0.211, 0.6297], ["O", "8f", 0.1815, 0.4365, 0.9091]], "relaxed_in": "r²SCAN+U (U = 1 eV on Np)", "starting_structure": "a calculated one from the Alexandria database"}, "ground_state": {"method": "r²SCAN+U", "program": "our DFT code", "energy_above_hull_meV_per_atom": 50, "magnetic_order": "antiferromagnetic"}, "notes_on_the_results": {"notes": ["The remaining notes are on the crystal's structure and ground state.", "The ground state's band edges weren't searched for again with spin–orbit coupling, so its gap with that may be too wide."]}, "run_times": {"this_property": ["Our DFT code, r²SCAN+U single point with Bader charges (32 atoms, 96 k-points, spin-polarised): 3.6 min on 16 vCPUs (Intel Xeon)."]}}